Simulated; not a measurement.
{"formula": "C16H15AgClN3", "space_group": "P-1", "property": "relaxed structure and formation energy", "method": {"name": "r²SCAN+rVV10", "program": "dft", "known_error": "On molecular and organic crystals with hydrogen in our tests, none with a Hubbard U, it put 14 formation energies 0.1 eV per atom below their measured enthalpies, and made volumes 5% too small, on average. Its competing phases and elements may have used any of our builds. Put on one zero, their energies agreed within 0.13 meV per atom in nine of ten, but about one magnetic run in fifty ended in another state."}, "notes": ["The hull is built from a list of measured and predicted phases of these elements, in the same method. Most of those were relaxed by a learned potential and then loosely by DFT, which in a few left the potential's cell as it was.", "In our tests the cohesive energies of 22 transition metals missed by 0.4 eV per atom on average, and a compound carries its elements' errors in proportion.", "The formation energy leaves out zero-point energy, which matters with so much hydrogen.", "The cohesive energy is relative to free atoms, and not to free molecules.", "An organic compound can lie far above the hull and still keep, since its bonds change only over high barriers.", "The groups are judged by their atoms' distances, and leave out bonds to metals.", "A label such as C1 counts that element's sites, in the structure's order.", "The formation energy is relative to fcc Ag, graphite, N₂ molecules, H₂ molecules and Cl₂ molecules.", "Our list of phases has no other structure of this formula, so none was compared.", "r²SCAN+rVV10 puts Cu's and Ag's filled d levels too high, so such a compound's gap is typically 0.6 to 1.1 eV too narrow, and can close."], "values": {"formation_energy_eV_per_atom": 0.01, "energy_above_hull_meV_per_atom": 253, "cohesive_energy_eV_per_atom": 4.91, "band_gap_eV": 2.61, "gap_is_direct": false, "least_direct_gap_eV": 2.63, "density_g_per_cm3": 1.77, "volume_Å3_per_atom": 10.25, "magnetic_order": "none", "covalent_groups_of_non_metals_per_formula_unit": {"C16H15N3": 1}, "dimensions_of_bonding": 0, "is_polar": false, "nearest_neighbours_Å": {"C–H": 1.08, "N–N": 1.31, "C–N": 1.34, "C–C": 1.38, "Ag–C": 2.07, "Ag–Cl": 2.36}, "neighbours": {"Ag": "1 C at 2.07 Å, 1 Cl at 2.36 Å (C–Ag–Cl 167°) and 1 Ag at 3.18 Å", "C1, C5, C6, C7, C8, C11, C13, C15 and C16": "1 H at 1.08 to 1.09 Å and 2 C at 1.38 to 1.40 Å (C–C–C 119 to 121°)", "C2": "1 N at 1.34 Å, 1 C at 1.42 Å (N–C–C 103°) and 1 Ag at 2.07 Å", "C3 and C4": "2 C at 1.39 to 1.46 Å and 1 N at 1.34 to 1.42 Å", "C9": "3 H at 1.09 Å and 1 N at 1.45 Å", "C10": "3 H (2 at 1.09 and 1 at 1.10 Å) and 1 C at 1.50 Å", "C12 and C14": "3 C at 1.40 to 1.50 Å", "N1": "2 N at 1.31 and 1.36 Å and 1 C at 1.42 Å", "N2": "2 C at 1.34 and 1.45 Å and 1 N at 1.36 Å", "N3": "1 N at 1.31 Å and 1 C at 1.34 Å (N–N–C 106°)", "H1, H2, H3, H4, H5, H6, H7, H8, H9, H10, H11, H12, H13, H14 and H15": "1 C at 1.08 to 1.10 Å", "Cl": "1 Ag at 2.36 Å"}, "lowest_mixture_of_other_formulas": [{"formula": "C", "share_of_atoms": 0.41}, {"formula": "NH3", "space_group": "P2_13", "share_of_atoms": 0.222, "formation_energy_eV_per_atom": -0.365, "structure_is_from": "the Materials Project"}, {"formula": "CH4", "space_group": "I-43m", "share_of_atoms": 0.174, "formation_energy_eV_per_atom": -0.258, "structure_is_from": "the Materials Project"}, {"formula": "NH4Cl", "space_group": "P-43m", "share_of_atoms": 0.167, "formation_energy_eV_per_atom": -0.706, "structure_is_from": "the Materials Project"}, {"formula": "Ag", "share_of_atoms": 0.028}], "energy_above_that_mixture_meV_per_atom": 253}, "structure": {"cell": {"a": 5.941, "b": 11.544, "c": 11.872, "alpha": 111.15, "beta": 102.41, "gamma": 90.87}, "sites": [["Ag", "2i", 0.1751, 0.4972, 0.1208], ["C", "2i", 0.0134, 0.1581, 0.4802], ["C", "2i", 0.0325, 0.3182, 0.0036], ["C", "2i", 0.0179, 0.966, 0.26], ["C", "2i", 0.1497, 0.7587, 0.99], ["C", "2i", 0.1872, 0.9803, 0.7255], ["C", "2i", 0.1878, 0.8839, 0.614], ["C", "2i", 0.2174, 0.1039, 0.4639], ["C", "2i", 0.2206, 0.0069, 0.3534], ["C", "2i", 0.273, 0.274, 0.8452], ["C", "2i", 0.2905, 0.3558, 0.3723], ["C", "2i", 0.2598, 0.6135, 0.8012], ["C", "2i", 0.2919, 0.7297, 0.8989], ["C", "2i", 0.4, 0.2093, 0.1797], ["C", "2i", 0.4328, 0.3253, 0.2775], ["C", "2i", 0.3948, 0.5869, 0.7151], ["C", "2i", 0.4654, 0.8176, 0.9069], ["N", "2i", 0.0267, 0.8687, 0.1462], ["N", "2i", 0.1022, 0.2442, 0.9042], ["N", "2i", 0.1819, 0.8707, 0.0833], ["H", "2i", 0.0082, 0.2344, 0.5656], ["H", "2i", 0.1262, 0.2969, 0.3372], ["H", "2i", 0.1265, 0.5429, 0.7917], ["H", "2i", 0.1964, 0.2488, 0.7467], ["H", "2i", 0.255, 0.4536, 0.4006], ["H", "2i", 0.2664, 0.1391, 0.1707], ["H", "2i", 0.3425, 0.0115, 0.8002], ["H", "2i", 0.3207, 0.3742, 0.8892], ["H", "2i", 0.3451, 0.8399, 0.6014], ["H", "2i", 0.3746, 0.1384, 0.537], ["H", "2i", 0.3756, 0.9615, 0.3386], ["H", "2i", 0.3832, 0.3414, 0.4558], ["H", "2i", 0.4262, 0.2256, 0.8579], ["H", "2i", 0.3685, 0.4953, 0.6416], ["H", "2i", 0.4949, 0.9078, 0.9825], ["Cl", "2i", 0.3151, 0.6875, 0.2881]], "relaxed_in": "r²SCAN+rVV10", "before_relaxation": {"source": "a measured one from the Crystallography Open Database", "space_group": "P-1", "cell": {"a": 5.92, "b": 12.126, "c": 12.406, "alpha": 115.18, "beta": 101.49, "gamma": 90.79}, "sites": [["Ag", "2i", 0.1712, 0.4953, 0.1258], ["C", "2i", 0.0077, 0.1589, 0.4812], ["C", "2i", 0.0211, 0.3176, 0.0055], ["C", "2i", 0.021, 0.9662, 0.263], ["C", "2i", 0.159, 0.7581, 0.9917], ["C", "2i", 0.1792, 0.977, 0.7252], ["C", "2i", 0.1846, 0.8808, 0.6145], ["C", "2i", 0.2074, 0.1022, 0.4669], ["C", "2i", 0.2148, 0.0049, 0.358], ["C", "2i", 0.2643, 0.2732, 0.8484], ["C", "2i", 0.2727, 0.348, 0.3651], ["C", "2i", 0.2893, 0.6138, 0.8063], ["C", "2i", 0.304, 0.7294, 0.9011], ["C", "2i", 0.4012, 0.2051, 0.1755], ["C", "2i", 0.4189, 0.3205, 0.2715], ["C", "2i", 0.4252, 0.5895, 0.7217], ["C", "2i", 0.463, 0.8199, 0.9093], ["N", "2i", 0.0349, 0.8673, 0.1487], ["N", "2i", 0.092, 0.2446, 0.9058], ["N", "2i", 0.1904, 0.8695, 0.0864], ["H", "2i", 0.003, 0.2254, 0.557], ["H", "2i", 0.1251, 0.2951, 0.3269], ["H", "2i", 0.1839, 0.5499, 0.799], ["H", "2i", 0.1928, 0.2528, 0.7629], ["H", "2i", 0.2427, 0.4341, 0.3958], ["H", "2i", 0.2937, 0.1418, 0.1677], ["H", "2i", 0.3105, 0.0036, 0.7919], ["H", "2i", 0.32, 0.3609, 0.8922], ["H", "2i", 0.3219, 0.8416, 0.6041], ["H", "2i", 0.3404, 0.1305, 0.5327], ["H", "2i", 0.3513, 0.9649, 0.3484], ["H", "2i", 0.3555, 0.3326, 0.4332], ["H", "2i", 0.3951, 0.2252, 0.8518], ["H", "2i", 0.4111, 0.5091, 0.6574], ["H", "2i", 0.4787, 0.9001, 0.9742], ["Cl", "2i", 0.3201, 0.6904, 0.2799]]}}, "measured": ["Measured at 123 K: a = 5.920 Å, b = 12.126 Å, c = 12.406 Å, α = 115.18°, β = 101.49° and γ = 90.79° (Inorganic Chemistry, 2013; COD 4334951). The relaxed volume is 6.0% smaller. In the measured cell, the relaxed fractional coordinates put every atom but H within 0.18 Å of its measured place, and every H within 0.34 Å. A measured place of H is often rough, above all where it was found with X-rays, which hardly see H and put it too near the atom that it is bonded to."], "notes_on_the_results": {"notes": ["DFT reaches this structure both by itself and after a learned potential has taken the relaxation's first steps. No distortion of lower symmetry was looked for, except any that an order of spins or orbitals brings, so the crystal may be unstable against one.", "Its volume ends 6% smaller than in the measured structure from which it began. The calculation leaves out thermal and zero-point expansion.", "The strongest bonds, judged by their lengths, form separate Ag₂C₃₂N₆H₃₀Cl₂ groups, and the shortest contact between those is H–H at 2.01 Å. Between atoms other than H it is Ag–C at 3.25 Å.", "No moments survive from a start with parallel spins.", "The band gap is indirect, from the zone-boundary point k = (0.5, 0, −0.5) to the zone-boundary point k = (0.5, 0, 0). At their nearest, the two edges' k-points lie 0.29 Å⁻¹ apart. The least direct gap lies at the zone-boundary point k = (0.5, 0, −0.5). Here k is in the reciprocal axes of the conventional cell."]}, "run_times": {"relaxation_and_ground_state": ["The learned potential PET-MAD, first guess at the structure, which DFT may not use (72 atoms): 40 s on 4 vCPUs (Intel Xeon).", "r²SCAN+rVV10 single point, 2 runs (72 atoms, 16 k-points, spin-polarised): 20 s each on 16 vCPUs (AMD EPYC).", "r²SCAN+rVV10 relaxation, 5 runs (72 atoms): from 19 s (16 k-points, 2 steps) to 59 s (16 k-points, 16 steps) on 16 vCPUs (AMD EPYC), summing to 3.1 min.", "r²SCAN+rVV10 single point with band energies, 2 runs (72 atoms, 16 k-points): 17 s (bands at 29 k-points) and 61 s (bands at 68 k-points) on 16 vCPUs.", "Together these used 84 vCPU-minutes."]}}